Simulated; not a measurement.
{"formula": "Zr2Ni2AlSb", "space_group": "I-42d", "property": "Pockels effect", "method": {"name": "r²SCAN perturbation theory for χ⁽²⁾, the Raman tensors, the Born charges and the vibrations at Γ, in a clamped cell at 0 K and at low optical frequency", "program": "The DFT code, with our own scripts for combining those by Veithen, Gonze and Ghosez's formula", "known_error": "In our tests on three crystals whose gaps in r²SCAN are under 1.5 eV, CdSe's r was 0.9 times the measured one, GaAs's 1.4 times, and CuCl's had the wrong sign."}, "notes": ["r is in Voigt's notation, with x, y and z along a, b and c. Symmetry gives the entries that aren't listed, and all change sign in the inverted crystal.", "Each largest value is over all polarisations of the light and directions of the field. The field's sense, which isn't given, is the one that makes r positive, and its parts' signs follow that.", "A field E changes the refractive index n by −n³rE/2.", "The values leave out spin–orbit coupling.", "The remaining notes are on the crystal's structure and ground state.", "In an intermetallic compound, boride, carbide or silicide of a transition metal, the gap in r²SCAN can be too wide as well as too narrow."], "values": {"largest_r_pm_per_V": 4.29, "largest_n3r_pm_per_V": 388, "largest_n3r_over_the_permittivity_along_the_field_pm_per_V": 14.9, "of_the_largest_r": {"light_polarised": "at θ = 54° from z and φ = 45° from x", "field": "at θ = 57° from z and φ = 45° from x", "electrons_part_pm_per_V": 4.58, "ions_part_pm_per_V": -0.29, "clamped_permittivity_along_the_field": 26.0, "vibrations_that_give_most": [{"frequency_cm-1": 236, "part_pm_per_V": -0.26, "kinetic_energy": "60% on Zr and 30% on Ni"}, {"frequency_cm-1": 216, "part_pm_per_V": -0.08, "kinetic_energy": "75% on Ni and 19% on Zr"}, {"frequency_cm-1": 238, "part_pm_per_V": -0.07, "kinetic_energy": "79% on Ni and 17% on Zr"}]}, "r_pm_per_V": {"r41": -3.76, "r63": -3.63}, "electrons_parts_pm_per_V": {"r41": -3.96, "r63": -3.98}, "ions_parts_pm_per_V": {"r41": 0.21, "r63": 0.35}, "refractive_indices_for_light_polarised": {"across c": 4.486, "along c": 4.495}}, "structure": {"cell": {"a": 6.022, "c": 12.049}, "sites": [["Zr", "8c", 0, 0, 0.244], ["Ni", "8d", 0.2454, 0.25, 0.125], ["Al", "4a", 0, 0, 0], ["Sb", "4b", 0, 0, 0.5]], "relaxed_in": "r²SCAN", "starting_structure": "a calculated one from the Open Quantum Materials Database"}, "ground_state": {"method": "r²SCAN", "program": "dft", "energy_above_hull_meV_per_atom": 0, "magnetic_order": "none"}, "notes_on_the_results": {"notes": ["The electrons' response keeps r²SCAN's own gap, which is about 0.7 eV on its k-mesh, though a mesh can miss the band edges. The cell is clamped, as above its acoustic resonances, so the part that a piezoelectric strain adds is left out.", "The product n³r is largest for about the same light and field as r.", "The ratio of n³r to the clamped permittivity along the field is largest for about the same light and field as r."]}, "run_times": {"this_property": ["r²SCAN DFPT Raman tensors and χ⁽²⁾ with their ground state (12 atoms, 4×4×4 k-mesh, 7×7×7 k-mesh for the density and further k-points of its own for the field's response): 8.0 min on 16 vCPUs (Intel Xeon).", "r²SCAN DFPT Γ-point phonons, permittivity and Born charges with their ground state (12 atoms, 200 k-points, further k-points of its own for the field's response): 1.7 min on 16 vCPUs (AMD EPYC).", "Together these used 2.6 vCPU-hours."]}}